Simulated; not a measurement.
{"formula": "CuCoSe6", "space_group": "P-1", "property": "Bader charges", "method": {"name": "r²SCAN, with Bader's analysis of the density", "program": "our DFT code", "known_error": "In our tests on over 100 crystals, our DFT code's and VASP's mean charges of an element differed by 0.01 e in the median, and by about 0.3 e at most, in perchlorates, where our DFT code's match a calculation with all the electrons."}, "notes": ["A Bader charge is not an oxidation state: in a salt it's usually smaller, and in an alloy it also counts how the atoms share the space.", "Our own script averages the atoms' charges, and gives any maximum of the density on a bond between two like atoms of a non-metal or metalloid to those atoms.", "Electrons between the atoms, as in an electride, count as an atom's unless the density has a maximum there.", "The remaining notes are on the crystal's structure and ground state.", "r²SCAN puts Cu's and Ag's filled d levels too high, so such a compound's gap is typically 0.6 to 1.1 eV too narrow, and can close."], "structure": {"cell": {"a": 5.817, "b": 5.817, "c": 6.061, "alpha": 113.97, "beta": 107.41, "gamma": 91.03}, "sites": [["Cu", "1a", 0, 0, 0], ["Co", "1e", 0.5, 0.5, 0], ["Se", "2i", 0.0883, 0.566, 0.8773], ["Se", "2i", 0.3426, 0.0731, 0.8762], ["Se", "2i", 0.4288, 0.3434, 0.5478]], "relaxed_in": "r²SCAN", "starting_structure": "a calculated one from the Alexandria database"}, "values": {"mean_charges_e": {"Cu": 0.51, "Co": 0.56, "Se": -0.18}, "mean_basin_volumes_Å3": {"Cu": 14.6, "Co": 10.4, "Se": 25.3}}, "ground_state": {"method": "r²SCAN", "program": "our DFT code", "energy_above_hull_meV_per_atom": 80, "magnetic_order": "none"}, "run_times": {"this_property": ["Our DFT code, r²SCAN single point with Bader charges (8 atoms, 560 k-points): 32 s on 16 vCPUs (AMD EPYC)."]}}